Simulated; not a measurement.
{"formula": "LaNiRhSi2", "space_group": "I-4m2", "property": "Bader charges", "method": {"name": "r²SCAN, with Bader's analysis of the density", "program": "our DFT code", "known_error": "In our tests on over 100 crystals, our DFT code's and VASP's mean charges of an element differed by 0.01 e in the median, and by about 0.3 e at most, in perchlorates, where our DFT code's match a calculation with all the electrons."}, "notes": ["A Bader charge is not an oxidation state: in a salt it's usually smaller, and in an alloy it also counts how the atoms share the space.", "Our own script averages the atoms' charges, and gives any maximum of the density on a bond between two like atoms of a non-metal or metalloid to those atoms.", "Electrons between the atoms, as in an electride, count as an atom's unless the density has a maximum there."], "caution": "The crystal's structure or ground state is in some doubt; see the notes after the results.", "structure": {"cell": {"a": 4.104, "c": 10.109}, "sites": [["La", "2a", 0, 0, 0], ["Ni", "2c", 0, 0.5, 0.25], ["Rh", "2d", 0, 0.5, 0.75], ["Si", "4e", 0, 0, 0.3702]], "relaxed_in": "r²SCAN", "starting_structure": "a calculated one from the Open Quantum Materials Database"}, "values": {"mean_charges_e": {"La": 1.54, "Ni": -0.32, "Rh": -1.11, "Si": -0.06}, "mean_basin_volumes_Å3": {"La": 20.1, "Ni": 13.9, "Rh": 19.4, "Si": 15.9}}, "ground_state": {"method": "r²SCAN", "program": "our DFT code", "energy_above_hull_meV_per_atom": 66, "magnetic_order": "ferromagnetic"}, "notes_on_the_results": {"notes": ["The remaining notes are on the crystal's structure and ground state.", "The crystal lies 66 meV per atom above another structure of this formula, one built by analogy with a form of LaNiRhSn₂, in space group P4/nmm.", "DFT often gives a metal weak moments that the real one lacks, so this one's may not be real."]}, "run_times": {"this_property": ["Our DFT code, r²SCAN single point with Bader charges (5 atoms, 1,152 k-points, spin-polarised): 82 s on 4 vCPUs (Intel Xeon)."]}}